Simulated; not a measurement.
{"formula": "Nb3Si2", "space_group": "P4/mbm", "property": "dilute substitutional solute", "of": {"solute": "Sb"}, "method": {"name": "r²SCAN supercell, relaxed in a fixed cell and corrected for its strain", "program": "dft", "known_error": "In pure non-magnetic metals, plain r²SCAN missed 22 measured heats of solution by 0.13 eV on average and up to 0.5, 32 changes of volume by 0.6 Å³ and up to 3.8, with transition metals' the worst, and 18 bindings with a vacancy by 0.07 eV and up to 0.2, and all three heats at saturation were 0.3 to 0.7 eV too high; no compound was checked."}, "notes": ["One atom of Sb took the place of one of Nb or Si in a supercell of 60 atoms that repeats every 9.5 Å, and the atoms were relaxed in the fixed cell. Each of three unlike sites was calculated.", "An element's sites are numbered in the order in which the structure lists them."], "structure": {"cell": {"a": 6.732, "c": 3.502}, "sites": [["Nb", "2a", 0, 0, 0], ["Nb", "4h", 0.1718, 0.6718, 0.5], ["Si", "4g", 0.3729, 0.8729, 0]], "relaxed_in": "r²SCAN", "starting_structure": "a calculated one from the Materials Project"}, "values": {"replaces": "Nb", "site": ["Nb", "2a", 0, 0, 0], "heat_of_solution_from_its_element_eV": 2.05, "chemical_potential_of_the_replaced_atom_for_that_heat_from_its_element_eV": -1.0, "heat_of_solution_at_saturation_eV": 2.13, "change_of_volume_Å3_per_solute_atom": 1.9}, "ground_state": {"method": "r²SCAN", "program": "dft", "energy_above_hull_meV_per_atom": 16, "magnetic_order": "none"}, "notes_on_the_results": {"notes": ["Its heat of solution on Nb1 is 2.05 eV, counted from rhombohedral Sb (space group R-3m). That is for the growth of the host that favours the solute most, with a chemical potential, counted from the element at 0 K, of −1.00 eV for Nb, in equilibrium with solid NbSi₂ from the Materials Project and solid Nb₅Si₃ from the Materials Project. The heat would be 2.07 eV on Si and 3.23 eV on Nb2, in the growth that favours each. At saturation the heat on Nb1 is 2.13 eV, with chemical potentials, counted from the elements at 0 K, of −0.09 eV for Sb and −1.00 eV for Nb, in equilibrium with solid NbSi₂ from the Materials Project, solid Nb₅Si₃ from the Materials Project and solid NbSiSb (structure by analogy). That heat depends on how stable solid NbSiSb really is, for which only a predicted structure was used. The higher the heat at saturation, the less dissolves.", "With the Sb on Nb1, relaxing moves the nearest atoms: 4 Si by 0.10 Å outwards; 8 Nb by 0.01 Å outwards. The Sb stays on the site, and as nearest neighbours has 4 Si at 2.75 Å and 8 Nb at 3.05 Å. By the cell's stress and the host's bulk modulus, each atom of Sb would swell the crystal by 1.9 Å³, or 12% of a mean atom's volume. This state has no moments, and no run started with one on the solute.", "On Si the Sb would change the volume by +10.3 Å³, and has 1 Si at 2.58 Å and 8 Nb at 2.70 to 2.79 Å. On Nb2 it would change the volume by +7.3 Å³, and has 6 Si at 2.64 to 2.79 Å and 4 Nb at 2.97 Å.", "No site between the atoms was calculated. Each cell was relaxed again after the Sb had been pushed 0.3 Å off its place, so that no symmetry could hold it. That gained no more than 0.02 eV. A lower form may still have been missed. Zero-point motion and the entropy of vibrations are left out."]}, "run_times": {"this_property": ["Choice of a supercell: 3 s on 16 vCPUs (AMD EPYC).", "r²SCAN single point (10 atoms, 900 k-points): 17 s on 4 vCPUs (AMD EPYC).", "r²SCAN single point, 2 runs (10 atoms, 900 k-points): 18 to 19 s each on 4 vCPUs (AMD EPYC).", "r²SCAN single point, 6 runs (60 atoms): from 25 s to 88 s (both of those: 150 k-points) on 16 vCPUs (AMD EPYC), summing to 5.7 min.", "r²SCAN relaxation in a fixed cell, 9 runs (60 atoms, 3×3×3 k-mesh): from 20 s (6 steps) to 76 s (7 steps) on 16 vCPUs (AMD EPYC), summing to 6.8 min.", "Together these used 3.4 vCPU-hours.", "Its runs, timed or not, include those on the perfect crystal, but not any shared ones behind its elements' energies and its competing phases."]}}